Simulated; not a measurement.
{"formula": "Sr2RhGe", "space_group": "R3m", "property": "relaxed structure and formation energy", "method": {"name": "r²SCAN+rVV10", "program": "dft", "known_error": "On layered crystals in our tests, it missed measured formation enthalpies by 0.08 eV per atom and volumes by 1.9% on average. Its competing phases and elements may have used any of our builds. Put on one zero, their energies agreed within 0.13 meV per atom in nine of ten, but about one magnetic run in fifty ended in another state."}, "notes": ["A learned potential took the relaxation's first steps, and DFT finished it. No distortion of lower symmetry was looked for, except any that an order of spins or orbitals brings, so the crystal may be unstable against one.", "The hull is built from a list of measured and predicted phases of these elements, in the same method. Most of those were relaxed by a learned potential and then loosely by DFT, which in a few left the potential's cell as it was.", "In our tests the cohesive energies of 22 transition metals missed by 0.4 eV per atom on average, and a compound carries its elements' errors in proportion.", "The states at the Fermi level are averaged over about 0.1 eV.", "A label such as Sr1 counts that element's sites, in the structure's order.", "Our list of phases has no other structure of this formula, so none was compared."], "values": {"formation_energy_eV_per_atom": -0.558, "energy_above_hull_meV_per_atom": 54, "cohesive_energy_eV_per_atom": 4.0, "band_gap_eV": 0.0, "states_at_fermi_level_per_eV_per_atom": 0.83, "unenhanced_sommerfeld_coefficient_mJ_per_K2_per_mol_of_atoms": 1.95, "density_g_per_cm3": 4.49, "volume_Å3_per_atom": 32.46, "magnetic_order": "none", "dimensions_of_bonding": 2, "is_polar": true, "nearest_neighbours_Å": {"Rh–Ge": 2.47, "Sr–Ge": 3.22, "Sr–Rh": 3.22}, "neighbours": {"Sr1": "3 Rh at 3.22 Å and 3 Ge at 3.22 Å", "Sr2": "3 Ge at 3.22 Å and 3 Rh at 3.22 Å", "Rh": "3 Ge at 2.47 Å and 6 Sr at 3.22 Å", "Ge": "3 Rh at 2.47 Å and 6 Sr at 3.22 Å"}, "lowest_mixture_of_other_formulas": [{"formula": "Sr2Rh2Ge", "space_group": "Fdd2", "share_of_atoms": 0.625, "formation_energy_eV_per_atom": -0.58, "structure_is_by_analogy": true}, {"formula": "Sr2Ge", "space_group": "Pnma", "share_of_atoms": 0.375, "formation_energy_eV_per_atom": -0.665, "structure_is_from": "the Materials Project"}], "energy_above_that_mixture_meV_per_atom": 54}, "structure": {"cell": {"a": 4.276, "c": 24.602}, "sites": [["Sr", "3a", 0, 0, 0], ["Sr", "3a", 0, 0, 0.1684], ["Rh", "3a", 0, 0, 0.4174], ["Ge", "3a", 0, 0, 0.7509]], "relaxed_in": "r²SCAN+rVV10", "before_relaxation": {"source": "a calculated one from the Alexandria database", "space_group": "R3m", "cell": {"a": 4.32, "c": 24.536}, "sites": [["Sr", "3a", 0, 0, 0], ["Sr", "3a", 0, 0, 0.1702], ["Rh", "3a", 0, 0, 0.4183], ["Ge", "3a", 0, 0, 0.7518]]}}, "notes_on_the_results": {"notes": ["The strongest bonds, judged by their lengths, form layers, and the shortest contact between those is Sr–Sr at 4.75 Å.", "The formation energy is relative to fcc Sr (ferromagnetic in r²SCAN+rVV10, unlike the real metal; the moments lower that metal by about 8 meV per Sr atom), fcc Rh and diamond Ge.", "The relaxed crystal is itself among the listed phases, one from Alexandria.", "No lower state came from starting with parallel or opposed spins. The first, coarse run had moments, which died in the relaxation."]}, "run_times": {"relaxation_and_ground_state": ["The learned potential PET-MAD, first guess at the structure, which DFT may not use (4 atoms): 10 s on 4 vCPUs (AMD EPYC).", "r²SCAN+rVV10 single point, 5 runs: from 7 s (4 atoms, 256 k-points, light settings) to 24 s (8 atoms, 128 k-points, spin-polarised, light settings) on 4 vCPUs (AMD EPYC), summing to 64 s.", "r²SCAN+rVV10 single point, 2 runs (8 atoms, 128 k-points, spin-polarised, light settings): 9 to 11 s each on 16 vCPUs (AMD EPYC).", "r²SCAN+rVV10 relaxation, 3 runs (4 atoms, 5 steps): from 13 s (338 k-points, spin-polarised) to 23 s (2,048 k-points) on 16 vCPUs (AMD EPYC), summing to 53 s.", "r²SCAN+rVV10 single point with band energies (4 atoms, 392 k-points, bands at 180 k-points): 28 s on 4 vCPUs (AMD EPYC).", "Together these used 26 vCPU-minutes."]}}